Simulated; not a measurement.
{"formula": "Sc2HfZnN", "space_group": "P4/mmm", "property": "plasma frequency and Fermi velocity", "method": {"name": "r²SCAN", "program": "The DFT code and BoltzTraP2 26.3.1", "known_error": "In our tests on 28 metals, its plasma frequencies missed the measured ones by 13% in the median and were mostly too high, most of all in the magnets Fe and FeSn, at 1.7 and 2.6 times the measured."}, "notes": ["BoltzTraP2 interpolated the bands from 231 irreducible k-points. The sums over the Fermi surface are at 300 K, without spin–orbit coupling. The plasma frequency is Drude's, unscreened. All electrons are taken to have one mean free path λ, which isn't calculated. Correlations that make electrons heavier are left out."], "values": {"plasma_frequency_eV": 3.25, "rms_fermi_velocity_1e5_m_per_s": 4.27, "resistivity_times_mean_free_path_1e-16_ohm_m2": 20.2, "lowest_plasma_frequency_eV": 2.92, "highest_plasma_frequency_eV": 3.82, "resistivity_times_mean_free_path_along_best_axis_1e-16_ohm_m2": 15.3, "resistivity_times_mean_free_path_along_worst_axis_1e-16_ohm_m2": 24.2}, "structure": {"cell": {"a": 4.359, "c": 4.387}, "sites": [["Sc", "2e", 0, 0.5, 0.5], ["Hf", "1a", 0, 0, 0], ["Zn", "1c", 0.5, 0.5, 0], ["N", "1b", 0, 0, 0.5]], "relaxed_in": "r²SCAN", "starting_structure": "a calculated one from the Alexandria database"}, "ground_state": {"method": "r²SCAN", "program": "dft", "energy_above_hull_meV_per_atom": 49, "magnetic_order": "none"}, "notes_on_the_results": {"notes": ["The plasma frequency is 2.92 eV in the ab plane and 3.82 along c, with a root mean square of 3.25. On their own k-mesh, these sums have 0.37 states per eV and atom at the Fermi level.", "The resistivity times λ is 24.2 × 10⁻¹⁶ Ω m² in the ab plane and 15.3 along c, with a harmonic mean of 20.2."]}, "run_times": {"this_property": ["r²SCAN single point with band energies, 3 runs (5 atoms, 588 k-points): from 9 s (bands at 100 k-points) to 13 s (bands at 320 k-points) on 4 vCPUs (AMD EPYC), summing to 33 s.", "BoltzTraP2, band interpolation and Boltzmann transport, 2 runs (5 atoms, 2 bands): 3 s (100 irreducible k-points) and 3 s (231 irreducible k-points) on 4 vCPUs (Intel Xeon).", "Together these used 2.6 vCPU-minutes."]}}